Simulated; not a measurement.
{"property": "hyperfine couplings of a paramagnetic defect, as ESR and ENDOR would see them", "host": "monoclinic HfO₂", "formula": "HfO2", "defect": "Mo on a site of Hf", "symbol": "Mo_Hf", "charge": -2, "spin_S": "1", "method": "Every coupling is calculated by DFT, and not measured, in the plane-wave PAW program VASP 6.6.1 (a patched build), with the tensors as in Szász, Hornos, Marsman and Gali (Phys. Rev. B 88, 075202). Each is under its method's name: the screened hybrid HSE06; DD-PBE0, an unscreened hybrid with a share of 1/ε∞ = 0.22 of exact exchange (with ε∞ from r²SCAN in our DFT code); the meta-GGA r²SCAN; or the GGA PBEsol. With less exact exchange a trapped carrier tends to spread further. The cell has 144 sites, on r²SCAN's lattice from our DFT code, with the Γ point alone, a cutoff of 400 eV and the PAW files Hf_sv, Mo_sv_GW and O. The starting structure and the spin came from an earlier search over sites, shapes and spins, in r²SCAN and HSE06 in our DFT code. HSE06 relaxed it at that spin, aiming at forces under 0.05 eV/Å. Each method was then made self-consistent at that one structure and spin, from HSE06's orbitals. The contact term includes VASP's perturbative term for the core's polarisation at Mo and O, which VASP finds with a GGA's potential in every method. It leaves out the frozen core's polarisation at Hf. No quadrupole coupling is given for Hf, as the field gradient there depends too much on the PAW file or on spin–orbit coupling. No zero-field splitting is given, since this method can't give one for spins on heavier atoms or on separate anions. The calculation is scalar-relativistic, with no spin–orbit coupling, and so has no g shift and no orbital term. It has no vibrations either. Nuclear spins, moments and abundances are from EasySpin's table, after Stone (IAEA INDC(NDS)-0658 and 0650).", "lab_check": "For transition-metal guests' own nuclei, the method missed its check against 28 measured couplings: HSE06's median error in a coupling's size was 39%, with 8 within 30%. DD-PBE0's was 39%, r²SCAN's 51% and PBEsol's 48%. Even the 16 d³ and d⁵ ions of V to Fe, which have little orbital moment, were all too small in size in HSE06, by 30 to 57%. The 5 d⁷ and d⁸ ions of Co, Ni and Cu, whose orbital term is left out, were all too large, by 15 to 216%. For nuclei other than transition-metal guests' own, the method passed its check against 73 measured couplings of 45 centres: HSE06's median error in a coupling's size was 7%, with 65 within 30%. DD-PBE0's was 7%, r²SCAN's 10% and PBEsol's 19%. HSE06's median error in 16 measured quadrupole couplings' sizes was 8%, and 58 of 71 centres had the point group of their source's model. Signs weren't checked, and many of the measured values were read from abstracts or from others' tables. Another 8 measured centres have no finished calculation.", "known_error": "In tests in HSE06 on a few centres, the largest coupling of the atom with the most spin changed by up to 7% in a cell twice as large (5 centres, in SiC, AlN, Si₃N₄ and HfO₂), by up to 3% with a higher cutoff and finer grids (9 centres), and by under 1% when relaxed further (10). In the first two of those tests, weaker couplings changed by up to 11% and 6%. All of those were at the Γ point. For five more centres in smaller cells of InGaZnO₄, In₂O₃ and ZnO, three of them at a mean-value point, the higher cutoff and finer grids changed none by over 4%. In narrower gaps the spin reaches further, and the errors are larger: for Se⁺ in Si, in PBEsol, 512 sites on a mesh changed the nearest Si's coupling by about 20%, and a weaker one by over a factor of two. Each PAW file was tested on a few small radicals or free ions, against all-electron X2C in PySCF in the same functional, with the coupling's operator by our own code. Each isotope below has VASP's error in a for the worst test with s-like spin, and for the worst with pure p or d spin, whose a comes from polarisation alone, where there was such a test. Those errors are percentages of the all-electron HSE06 value, and a positive one lies on the side away from zero. With p or d spin, much of r²SCAN's and PBEsol's difference from HSE06 in a is this error in the core's treatment, so b and the atoms' spins compare the functionals more fairly. The field gradients weren't tested in that way. Quadrupole couplings of B, Zn, Ga, Ge and In may be somewhat off. Searching 47 defects again, with three times the random moves, found a state that was over 0.1 eV lower at 5 of their 154 stable charges (3%), all in oxides.", "definitions": "Couplings are for H = S·A·I, with the state's whole spin S, and include the sign of the isotope's magnetic moment. The isotropic part a is the contact term. The axial part b is half of the dipolar principal value of largest size, so an axial tensor has a + 2b along its axis and a − b across it. At g = 2, 28.0 MHz splits a line by 1 mT. Vzz is the electric field gradient's principal value of largest size, and η is |Vxx − Vyy|/|Vzz|. In the methods other than HSE06, b and Vzz are from the principal values whose axes lie nearest to HSE06's. An atom's spin is the net spin, in electrons, of all the space that is nearer to it than to any other atom, so a vacancy's is shared among its neighbours. The parts by angular momentum are those within its PAW sphere, which misses much of a diffuse orbital and can take in some of a neighbour's. Places are in Å from the defect's middle. They and the axes are in the Cartesian frame of the primitive cell below. A small v is a vacancy.", "notes": ["In the search this charge was never the lowest, at any Fermi level in the gap, so it would be seen only out of equilibrium, as after light or irradiation.", "Another state, with S = 2, was relaxed too, and in HSE06 lies 0.22 eV above this one.", "Spin lies in the d shell of Mo. Except in high-spin d⁵ and octahedral d³, the missing orbital term can change its couplings by up to a factor of three, or even their sign."], "structure_in_HSE06": {"in_words": "One Mo lies on a 7-fold site of Hf, with 7 O at 2.06 to 2.65 Å.", "atoms_as_element_x_y_z_spin": ["Mo 0.00 0.00 0.00 1.79", "O -0.77 0.65 -1.79 0.08", "O -1.81 -1.08 -0.05 0.05", "O -1.20 1.52 0.99 0.03", "O 1.09 -1.65 -0.97 0.03", "O 1.77 1.18 -0.84 0.02", "O 0.68 -1.47 1.72 0.04", "O 1.25 1.16 2.04 0.05"]}, "spin_on_all_atoms_by_element": {"HSE06": {"Hf": -0.08, "Mo": 1.79, "O": 0.28}, "DD-PBE0": {"Hf": -0.07, "Mo": 1.78, "O": 0.29}, "r²SCAN": {"Hf": -0.1, "Mo": 1.82, "O": 0.28}, "PBEsol": {"Hf": -0.03, "Mo": 1.68, "O": 0.35}}, "isotopes": {"⁹⁵Mo": {"I": "5/2", "γ/2π_MHz/T": -2.788, "Q_barn": -0.022, "natural_abundance_percent": 15.92, "tests_on_radicals": {"with pure d spin": {"all_electron_a_in_HSE06_MHz": 182, "VASP's_error_percent": {"HSE06": -7, "r²SCAN": -14, "PBEsol": -7}}}}, "¹⁷O": {"I": "5/2", "γ/2π_MHz/T": -5.774, "Q_barn": -0.0256, "natural_abundance_percent": 0.038, "tests_on_radicals": {"with s-like spin": {"all_electron_a_in_HSE06_MHz": -275, "VASP's_error_percent": {"HSE06": 3, "r²SCAN": 15, "PBEsol": 6}}, "with pure p spin": {"all_electron_a_in_HSE06_MHz": -58.8, "VASP's_error_percent": {"HSE06": 5, "r²SCAN": 69, "PBEsol": 19}}, "VASP's_error_in_b_in_HSE06_percent": 2}}, "¹⁷⁷Hf": {"I": "7/2", "γ/2π_MHz/T": 1.728, "Q_barn": 3.37, "natural_abundance_percent": 18.6, "tests_on_radicals": {"with pure d spin": "none", "with s-like spin": {"all_electron_a_in_HSE06_MHz": 511, "VASP's_error_percent": {"HSE06": 10, "r²SCAN": 10, "PBEsol": 12}}, "VASP's_error_in_b_in_HSE06_percent": -7}}}, "about_the_shells": "No symmetry was imposed on the runs. The approximate point group has those of the crystal's operations that keep the nearby atoms within 0.07 Å (0.2 Å in a flexible network, if its bonds match), and the main spins and their couplings within 15%, in HSE06 or on a mesh if one was run. Spins and tensors are averaged over it, since the supercell and its k-point often have less symmetry than the defect. Where they split like nuclei by more than that, the group found is too low. A shell is the nuclei of one element that lie about as far from the defect's middle and whose principal values match within about 5% of the largest, by symmetry or by chance. Its values are their mean, and its place, neighbours and axis are those of one of them. Only the defect's own atoms, those with the most spin and the most strongly coupled are given, and none that lies nearly as close to the defect's image in the next cell. The values are for one frozen structure, whose spin can be gathered on fewer atoms than ESR finds. A real centre that hops or tunnels between like distortions shows their average, and one on another of the host's sites may differ.", "approximate_point_group": "C1", "shells": [{"nucleus": "⁹⁵Mo", "count": 1, "role": "the defect's own and the one with the most spin in HSE06", "place_Å": "0.00 0.00 0.00", "neighbours": "6 O at 2.06 to 2.36 Å", "spin_on_each_atom": {"HSE06": 1.794, "DD-PBE0": 1.785, "r²SCAN": 1.819, "PBEsol": 1.681}, "spin_in_its_sphere_in_HSE06": {"s": 0.005, "p": -0.003, "d": 1.575, "f": 0.001}, "isotropic_a_MHz": {"HSE06": 109, "DD-PBE0": 109, "r²SCAN": 106, "PBEsol": 72.8}, "core's_part_of_a_in_HSE06_MHz": 18.2, "axial_b_MHz": {"HSE06": -12.4, "DD-PBE0": -12.4, "r²SCAN": -10.3, "PBEsol": -12.5}, "principal_values_in_HSE06_MHz": [127, 116, 84.5], "axis_of_b_in_HSE06": "0.39 0.02 0.92", "quadrupole_coupling_eQVzz/h_MHz": {"HSE06": 4.22, "DD-PBE0": 4.2, "r²SCAN": 3.71, "PBEsol": 3.69}, "η_in_HSE06": 0.92}, {"nucleus": "¹⁷O", "count": 1, "place_Å": "1.25 1.16 2.04", "from_the_nearest_atom_with_the_most_spin_Å": 2.65, "neighbours": "3 Hf at 2.07 to 2.12 Å", "spin_on_each_atom": {"HSE06": 0.051, "DD-PBE0": 0.052, "r²SCAN": 0.052, "PBEsol": 0.059}, "spin_in_its_sphere_in_HSE06": {"s": 0.004, "p": 0.027}, "isotropic_a_MHz": {"HSE06": -19.7, "DD-PBE0": -19.7, "r²SCAN": -21.0, "PBEsol": -19.2}, "core's_part_of_a_in_HSE06_MHz": 2.08, "axial_b_MHz": {"HSE06": -2.8, "DD-PBE0": -2.82, "r²SCAN": -3.02, "PBEsol": -2.94}, "principal_values_in_HSE06_MHz": [-25.3, -17.5, -16.4], "axis_of_b_in_HSE06": "0.46 0.48 0.75", "quadrupole_coupling_eQVzz/h_MHz": {"HSE06": 1.58, "DD-PBE0": 1.53, "r²SCAN": 1.4, "PBEsol": 1.09}, "η_in_HSE06": 0.43}, {"nucleus": "¹⁷⁷Hf", "count": 1, "place_Å": "-2.48 -0.45 -1.91", "from_the_nearest_atom_with_the_most_spin_Å": 3.16, "neighbours": "7 O at 2.03 to 2.25 Å", "spin_on_each_atom": {"HSE06": -0.004, "DD-PBE0": -0.004, "r²SCAN": -0.007, "PBEsol": -0.001}, "spin_in_its_sphere_in_HSE06": {"s": 0.001, "d": -0.006}, "isotropic_a_MHz": {"HSE06": 11.4, "DD-PBE0": 11.7, "r²SCAN": 12.5, "PBEsol": 15.3}, "axial_b_MHz": {"HSE06": 0.25, "DD-PBE0": 0.25, "r²SCAN": 0.26, "PBEsol": 0.33}, "principal_values_in_HSE06_MHz": [11.9, 11.3, 11.1], "axis_of_b_in_HSE06": "0.92 0.03 0.39"}, {"nucleus": "¹⁷O", "count": 1, "place_Å": "1.77 1.18 -0.84", "from_the_nearest_atom_with_the_most_spin_Å": 2.29, "neighbours": "3 Hf at 2.08 to 2.23 Å and 1 Mo at 2.29 Å", "spin_on_each_atom": {"HSE06": 0.023, "DD-PBE0": 0.024, "r²SCAN": 0.026, "PBEsol": 0.034}, "spin_in_its_sphere_in_HSE06": {"s": 0.001, "p": 0.012}, "isotropic_a_MHz": {"HSE06": -5.54, "DD-PBE0": -5.49, "r²SCAN": -7.3, "PBEsol": -4.95}, "core's_part_of_a_in_HSE06_MHz": 1.07, "axial_b_MHz": {"HSE06": -2.13, "DD-PBE0": -2.13, "r²SCAN": -2.14, "PBEsol": -2.18}, "principal_values_in_HSE06_MHz": [-9.79, -4.16, -2.65], "axis_of_b_in_HSE06": "0.87 0.27 0.42", "quadrupole_coupling_eQVzz/h_MHz": {"HSE06": -1.47, "DD-PBE0": -1.51, "r²SCAN": -1.59, "PBEsol": -1.79}, "η_in_HSE06": 0.7}, {"nucleus": "¹⁷O", "count": 1, "place_Å": "0.68 -1.47 1.72", "from_the_nearest_atom_with_the_most_spin_Å": 2.36, "neighbours": "3 Hf at 2.11 to 2.19 Å and 1 Mo at 2.36 Å", "spin_on_each_atom": {"HSE06": 0.042, "DD-PBE0": 0.042, "r²SCAN": 0.044, "PBEsol": 0.047}, "spin_in_its_sphere_in_HSE06": {"s": 0.001, "p": 0.008}, "isotropic_a_MHz": {"HSE06": -5.38, "DD-PBE0": -5.53, "r²SCAN": -8.45, "PBEsol": -5.92}, "core's_part_of_a_in_HSE06_MHz": 0.7, "axial_b_MHz": {"HSE06": 1.03, "DD-PBE0": 1.04, "r²SCAN": 1.14, "PBEsol": 1.12}, "principal_values_in_HSE06_MHz": [-7.15, -5.67, -3.32], "axis_of_b_in_HSE06": "-0.03 1.00 0.09", "quadrupole_coupling_eQVzz/h_MHz": {"HSE06": -0.96, "DD-PBE0": -0.96, "r²SCAN": -0.91, "PBEsol": -0.98}, "η_in_HSE06": 0.15}, {"nucleus": "¹⁷O", "count": 1, "place_Å": "-0.77 0.65 -1.79", "from_the_nearest_atom_with_the_most_spin_Å": 2.06, "neighbours": "2 Hf at 2.01 to 2.03 Å and 1 Mo at 2.06 Å", "spin_on_each_atom": {"HSE06": 0.076, "DD-PBE0": 0.077, "r²SCAN": 0.079, "PBEsol": 0.087}, "spin_in_its_sphere_in_HSE06": {"p": 0.026}, "isotropic_a_MHz": {"HSE06": 0.17, "DD-PBE0": 0.17, "r²SCAN": -3.6, "PBEsol": 1.08}, "core's_part_of_a_in_HSE06_MHz": 2.58, "axial_b_MHz": {"HSE06": 2.81, "DD-PBE0": 2.81, "r²SCAN": 2.54, "PBEsol": 3.04}, "principal_values_in_HSE06_MHz": [5.79, -3.79, -1.5], "axis_of_b_in_HSE06": "0.39 -0.18 0.90", "quadrupole_coupling_eQVzz/h_MHz": {"HSE06": 1.46, "DD-PBE0": 1.43, "r²SCAN": 1.33, "PBEsol": 1.35}, "η_in_HSE06": 0.64}, {"nucleus": "¹⁷⁷Hf", "count": 1, "place_Å": "-2.90 -2.57 0.68", "from_the_nearest_atom_with_the_most_spin_Å": 3.93, "neighbours": "7 O at 1.99 to 2.28 Å", "spin_on_each_atom": {"HSE06": 0.007, "DD-PBE0": 0.007, "r²SCAN": 0.008, "PBEsol": 0.013}, "spin_in_its_sphere_in_HSE06": {"d": 0.007}, "isotropic_a_MHz": {"HSE06": 4.66, "DD-PBE0": 4.76, "r²SCAN": 5.09, "PBEsol": 5.55}, "axial_b_MHz": {"HSE06": 0.3, "DD-PBE0": 0.31, "r²SCAN": 0.31, "PBEsol": 0.42}, "principal_values_in_HSE06_MHz": [5.27, 4.49, 4.23], "axis_of_b_in_HSE06": "0.46 0.85 0.25"}, {"nucleus": "¹⁷O", "count": 1, "place_Å": "-1.20 1.52 0.99", "from_the_nearest_atom_with_the_most_spin_Å": 2.17, "neighbours": "2 Hf at 1.98 to 2.07 Å and 1 Mo at 2.17 Å", "spin_on_each_atom": {"HSE06": 0.026, "DD-PBE0": 0.027, "r²SCAN": 0.029, "PBEsol": 0.033}, "spin_in_its_sphere_in_HSE06": {"s": -0.001, "p": 0.003}, "isotropic_a_MHz": {"HSE06": 3.19, "DD-PBE0": 3.05, "r²SCAN": 0.99, "PBEsol": 2.72}, "core's_part_of_a_in_HSE06_MHz": 0.42, "axial_b_MHz": {"HSE06": -1.06, "DD-PBE0": -1.08, "r²SCAN": -1.04, "PBEsol": -1.25}, "principal_values_in_HSE06_MHz": [4.9, 3.62, 1.07], "axis_of_b_in_HSE06": "0.35 -0.36 0.86", "quadrupole_coupling_eQVzz/h_MHz": {"HSE06": -1.71, "DD-PBE0": -1.71, "r²SCAN": -1.69, "PBEsol": -1.9}, "η_in_HSE06": 0.73}], "agreement_between_methods": {"about": "Each is against HSE06. The overlap is 1 − Σ|s − s′|/Σ(|s| + |s′|) over all atoms, and is 1 where their spins are the same. The counts and the mean are over the shells above that have a principal value of 5 MHz or more in HSE06, and the mean is of the changes' sizes, in the principal value whose axis lies nearest to that of HSE06's largest. DD-PBE0 has nearly HSE06's share of exact exchange in this host, so their agreement is little test.", "DD-PBE0": {"overlap_of_the_atoms'_spins": 1.0, "shells_with_the_same_sign_of_a": "7 of 7", "same_strongest_shell": true, "mean_change_in_the_largest_principal_value_percent": 1}, "r²SCAN": {"overlap_of_the_atoms'_spins": 0.98, "shells_with_the_same_sign_of_a": "6 of 7", "same_strongest_shell": true, "mean_change_in_the_largest_principal_value_percent": 23}, "PBEsol": {"overlap_of_the_atoms'_spins": 0.94, "shells_with_the_same_sign_of_a": "7 of 7", "same_strongest_shell": true, "mean_change_in_the_largest_principal_value_percent": 18}}, "host_crystal": {"space_group": "P2_1/c", "primitive_cell_Å": ["5.1136 0.0000 -0.0068", "0.0000 5.1816 0.0000", "-0.8647 0.0000 5.2237"], "supercell_matrix": [[-1, 2, -1], [1, 2, 1], [2, -1, -1]], "nearest_image_Å": 12.4}, "run_times": ["a rough start in PBEsol or PBEsol+U, an HSE06 relaxation, and the couplings in HSE06 and then in the three other methods, in VASP (144 atoms): 11,027 s on 16 vCPUs (AMD EPYC).", "a rough start in PBEsol or PBEsol+U and an HSE06 relaxation of the other state, in VASP (144 atoms): 7,920 s on 16 vCPUs (AMD EPYC)."]}